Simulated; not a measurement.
{"formula": "Ti4AlC3", "space_group": "P6_3/mmc", "property": "Bader charges", "method": {"name": "r²SCAN, with Bader's analysis of the density", "program": "our DFT code", "known_error": "In our tests on over 100 crystals, our DFT code's and VASP's mean charges of an element differed by 0.01 e in the median, and by about 0.3 e at most, in perchlorates, where our DFT code's match a calculation with all the electrons."}, "notes": ["Sites are numbered by element in the order of the structure's list, and are given only where an element's atoms differ by 0.05 e or more.", "A Bader charge is not an oxidation state: in a salt it's usually smaller, and in an alloy it also counts how the atoms share the space.", "Our own script averages the atoms' charges, and gives any maximum of the density on a bond between two like atoms of a non-metal or metalloid to those atoms.", "Electrons between the atoms, as in an electride, count as an atom's unless the density has a maximum there."], "structure": {"cell": {"a": 3.073, "c": 23.57}, "sites": [["Ti", "4e", 0, 0, 0.153], ["Ti", "4f", "1/3", "2/3", 0.0509], ["Al", "2c", "1/3", "2/3", 0.25], ["C", "2a", 0, 0, 0], ["C", "4f", "1/3", "2/3", 0.6081]], "relaxed_in": "r²SCAN", "starting_structure": "a calculated one, made by putting other elements into a structure from the Materials Project or the Crystallography Open Database and relaxing it with the learned potential PET-OMat"}, "values": {"mean_charges_e": {"Ti": 1.63, "Al": -0.8, "C": -1.9}, "charges_of_unlike_sites_e": {"Ti1": 1.49, "Ti2": 1.76}, "mean_basin_volumes_Å3": {"Ti": 8.9, "Al": 22.6, "C": 12.7}}, "ground_state": {"method": "r²SCAN", "program": "our DFT code", "energy_above_hull_meV_per_atom": 0, "magnetic_order": "none"}, "run_times": {"this_property": ["Our DFT code, r²SCAN single point with Bader charges (16 atoms, 768 k-points): 23 s on 4 vCPUs (AMD EPYC)."]}}